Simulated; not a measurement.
{"title": "First ligand exchange, on β-Si₃N₄(0001) with 6.0 NH₂ and 6.0 NH per nm²: AlMeCl₂ monomer binds at N–H and loses Me as CH₄", "sort": "first ligand exchange", "process": "Steps of this sort occur in a precursor's half-cycle of atomic layer deposition. These molecules and this surface are one of many combinations that were calculated for comparison, and need not be a working process.", "equation": "N–H* + AlMeCl₂ → N–AlCl₂* + CH₄", "notation": "A star marks what is bound to the surface. Me is methyl. AlMeCl₂ arrives as a monomer. Such compounds can form dimers or chains, and the energies leave out what it takes to part those.", "surface": "β-Si₃N₄(0001) with 6.0 NH₂ and 6.0 NH per nm²", "molecules": ["AlMeCl₂, dichloro(methyl)aluminium", "CH₄, methane"], "series": [{"series": "on several surfaces: AlMeCl₂ monomer binds at X–H and loses Me as CH₄", "what_changes": "the surface", "here": "β-Si₃N₄(0001) with 6.0 NH₂ and 6.0 NH per nm²"}, {"series": "on β-Si₃N₄(0001) with 6.0 NH₂ and 6.0 NH per nm²: a precursor of Al binds at N–H and loses Me as CH₄", "what_changes": "the rest of the precursor", "here": "AlMeCl₂ monomer"}], "method": {"slab": "The slab was cut from the bulk crystal, with five atomic planes. Its lowest layers are held at the bulk's places, and their cut bonds are capped with H. Its top was annealed with the learned potential PET-MAD-S 1.6, and r²SCAN+rVV10 then chose among several forms. The cell has r²SCAN+rVV10's own lattice constants. The crystal's own narrow channels run straight through the slab, to its held back. For this record DFT relaxed all but the 60 held atoms of the slab's 159 (Si₄₅N₆₉H₄₅), in a periodic cell of 13.16 by 13.16 Å at 120° (1.50 nm²) that is 25 Å high. Any DFT that went into making the slab beforehand, as for its lattice constants, was done in our DFT code, another plane-wave PAW code.", "dft": "Plane-wave PAW DFT in VASP 6.6.1, with a cutoff of 500 eV, the Γ point alone, Gaussian smearing of 0.01 eV and a dipole correction. Each gas is one molecule in a box, at the same cutoff. The PAW datasets are VASP's Al, C_GW_new, Cl_h, H_GW, N_GW_new and Si, whose projectors are applied in real space on slabs. Structures were converged on r²SCAN+rVV10's own forces, to 0.03 eV/Å unless a doubt says otherwise, by our optimiser, in which a learned potential only chooses the next point. Each energy is then a single point from a fresh start, with its total moment held at a whole number. Where a closed shell on a slab had orbitals that polarise easily, or a narrow gap, a start with opposed moments was tried too, and a triplet if that won, if the gap was narrow or, in r²SCAN+rVV10, if one atom had filled and empty levels close together. A molecule with a small gap was tried at other total moments. Other methods began from r²SCAN+rVV10's moments, and on a slab kept an open shell's total. The lowest state is given, and that search can miss a lower one. The values in HSE06-D3(BJ), rev-vdW-DF2 and RPBE are such single points on r²SCAN+rVV10's structures, and not those methods' own minima or saddles. RPBE has no dispersion term, so can put a state that dispersion binds, as it does a large adsorbed molecule, far too high. Short launches in RPBE start each run, seed its spins, and print the charges of r²SCAN+rVV10's orbitals, which they then hold still. Their energies and forces, of which VASP can warn, aren't used.", "search": "Paths were searched with the potential PET-MAD (PET-MAD-S 1.6, learned from r²SCAN without spin), with D3(BJ) added. From 9 choices of reacting atoms it relaxed 205 poses with the bonds half made, tried to climb from 32 of them to saddles, and drove the bonds from 20 other starts, and found 47 paths, repeats included. The choices were of these sorts: at an NH₂ bonded to one Si, with that group's own hydrogen; at an NH bonded to two Si, with that group's own hydrogen; at an NH₂ bonded to one Si, with the proton of a neighbour, an NH bonded to two Si; at an NH bonded to two Si, with the proton of a neighbour, an NH₂ bonded to one Si; at an NH bonded to two Si, with that group's own hydrogen, from a start that also touches an NH₂ bonded to one Si; at an NH₂ bonded to one Si, with that group's own hydrogen, from a start that also touches an NH bonded to two Si; at an NH₂ bonded to one Si, with that group's own hydrogen, from a start that also touches an NH₂ bonded to one Si. A second learned potential made 186 further searches for saddles and relaxed 200 poses of the adsorbed gas. 5 of the lowest paths were then tried in DFT. The record gives one that runs downhill from the gas if there is one, and otherwise the lowest, preferring those without side reactions. Each saddle has a negative curvature in DFT, and was followed down on both sides. A lower path, or another reaction altogether, may exist. Any barrier between the gas and the path's start wasn't searched for in DFT.", "clusters": "A value “on a cluster” is the slab's in HSE06-D3(BJ), plus the named method's less HSE06-D3(BJ)'s on CH8AlCl2NSi, which is cut from each structure around the reacting atoms, with H on its 3 cut bonds. A gas is its own cluster. Those runs are PySCF's, all-electron and scalar-relativistic (X2C), with density fitting and no counterpoise correction. The functionals are in x2c-TZVPPall with added diffuse functions, and the VV10 and rVV10 terms are evaluated on densities that were converged without them. CCSD(T) is on restricted Hartree–Fock orbitals in x2c-TZVPPall, with a frozen core, and without the empty natural orbitals that MP2 and HSE06 hardly fill. MP2 adds those orbitals and the step to x2c-QZVPPall with diffuse functions, without extrapolating. Whatever the cluster leaves out, such as most of a molecule's binding by dispersion, stays the hybrid's. As a test of the cut, the change from r²SCAN+rVV10 to HSE06-D3(BJ) in the barrier differs by 0.02 eV between cluster and slab, or 1% of that value. In six other cases, ωB97M-V's values on a cluster lay a mean 0.07 eV (6%) from its values on the whole slab in our DFT code, mostly binding more, and 0.19 eV (25%) for one adsorption.", "zero_point_terms": "They are harmonic, from the vibrations of 11 atoms at and around the reacting bonds, with all the others held. Each is for r²SCAN+rVV10's own states, and needn't suit a method whose value is between others. DFT's are from central differences of 0.03 Å, which soften the turning of an X–H, so that a free H₂'s or HF's reads up to about 200i cm⁻¹. "}, "known_errors": ["This sort of step missed our check against measurements. Against 4 measured apparent activation energies, of silanes with silica's OH and of water with Al–CH₃, with zero-point terms added, r²SCAN+rVV10 was off by 0.27 eV on average (31% of their mean size), and too low in 2. On the same structures the error was 0.26 eV (30%) in HSE06-D3(BJ), 0.28 eV (33%) in rev-vdW-DF2, 0.48 eV (56%) in RPBE. Of 5 differences over 0.3 eV between those cases, r²SCAN+rVV10 had the right sign in 3, and was off by 0.45 eV (55%) on average. One reference was measured in supercritical CO₂, and one is our slope through two measured rates. No barrier of a metal precursor, or on a nitride, was checked. As a rough test of energies, one molecule's ligand exchanges in r²SCAN+rVV10 released this share of a whole cycle's measured heat, which includes the film's condensation: 72% for Al₂O₃. These checks, and any counts of repeated searches, are from calculations in our DFT code, another code. On our DFT code's structures for 81 cases, VASP's barriers and energies differed from that code's by a mean 0.016 eV in r²SCAN+rVV10 (1.4% of their mean size), by 0.009 eV or less in HSE06-D3(BJ) and RPBE (under 1%), and by 0.031 eV in rev-vdW-DF2 (3%). In the 38 quickest of 64 cases that were repeated whole, r²SCAN+rVV10's values differed by a median 0.013 eV (1%). But three of those searches ended with another path or site, and had values up to fourfold, or 1.5 eV, apart.", "In 97 random steps of this kind, searched with one potential, a second search with twice the tries found a path more than 0.1 eV lower, or one with no barrier, in 16, where barriers averaged 0.9 eV. Three slower ones hadn't ended, and neither search can find a mechanism that wasn't among its routes.", "In our DFT code, a finer k-mesh moved barriers and reaction energies by under 0.01 eV on average (under 1%), and by 0.17 eV at most.", "Energies are electronic ones, extrapolated to no smearing, with no zero-point, thermal or entropy terms and no spin–orbit coupling. They hold for this slab and coverage, and the slab's size wasn't varied for this case."], "reacting_bonds": {"site_and_mechanism": "at an NH₂ bonded to one Si, with that group's own hydrogen", "bonds_to_form": ["H137–C161", "Al160–N134"], "bonds_to_break": ["N134–H137", "Al160–C161"]}, "outcome": "One saddle was found on the path.", "values": [{"quantity": "barrier", "definition": "The energy of the saddle less that of the adsorbed complex. The path itself starts 0.03 eV above the latter, and no barrier between those two was calculated.", "eV": {"r²SCAN+rVV10": 1.57, "CCSD(T) on a cluster": 1.82, "HSE06-D3(BJ)": 1.67, "rev-vdW-DF2": 1.53, "RPBE": 1.52, "ωB97M-V on a cluster": 1.81}, "agreement": "The slab's 3 methods with dispersion span 0.14 eV, or 9% of r²SCAN+rVV10's value.", "zero_point_term_to_add_eV": {"r²SCAN+rVV10": -0.15}}, {"quantity": "saddle's energy from the gas", "definition": "The energy of the saddle less that of the reactants apart. It's negative where the saddle lies below the gas's level.", "eV": {"r²SCAN+rVV10": -0.53, "CCSD(T) on a cluster": -0.38, "HSE06-D3(BJ)": -0.54, "rev-vdW-DF2": -0.38, "RPBE": 0.49, "ωB97M-V on a cluster": -0.37}, "agreement": "The slab's 3 methods with dispersion agree on the sign, and span 0.16 eV, or 30% of r²SCAN+rVV10's value. RPBE, without dispersion, has the opposite sign to r²SCAN+rVV10.", "zero_point_term_to_add_eV": {"r²SCAN+rVV10": -0.07}}, {"quantity": "reverse barrier", "definition": "The energy of the saddle less that of the path's end.", "eV": {"r²SCAN+rVV10": 0.99, "CCSD(T) on a cluster": 1.25, "HSE06-D3(BJ)": 1.04, "rev-vdW-DF2": 1.02, "RPBE": 1.15, "ωB97M-V on a cluster": 1.23}, "agreement": "The slab's 3 methods with dispersion span 0.05 eV, or 5% of r²SCAN+rVV10's value.", "zero_point_term_to_add_eV": {"r²SCAN+rVV10": -0.08}}, {"quantity": "adsorption energy", "definition": "The energy of the adsorbed complex less that of the reactants apart. It's negative where the gas binds, before it reacts. Only places near the reacting sites were searched.", "eV": {"r²SCAN+rVV10": -2.1, "CCSD(T) on a cluster": -2.2, "HSE06-D3(BJ)": -2.21, "rev-vdW-DF2": -1.91, "RPBE": -1.03, "ωB97M-V on a cluster": -2.18}, "agreement": "The slab's 3 methods with dispersion agree on the sign, and span 0.30 eV, or 14% of r²SCAN+rVV10's value. RPBE, without dispersion, has the same sign as r²SCAN+rVV10.", "zero_point_term_to_add_eV": {"r²SCAN+rVV10": 0.08}}, {"quantity": "reaction energy", "definition": "The energy of the products apart less that of the reactants apart. It's negative where the step releases energy. The surface after was relaxed from this path's end, and may not be in its lowest form.", "eV": {"r²SCAN+rVV10": -1.33, "CCSD(T) on a cluster": -1.48, "HSE06-D3(BJ)": -1.39, "rev-vdW-DF2": -1.26, "RPBE": -0.87, "ωB97M-V on a cluster": -1.42}, "agreement": "The slab's 3 methods with dispersion agree on the sign, and span 0.13 eV, or 10% of r²SCAN+rVV10's value. RPBE, without dispersion, has the same sign as r²SCAN+rVV10.", "zero_point_term_to_add_eV": {"r²SCAN+rVV10": -0.01}}, {"quantity": "reaction energy to the lowest product found", "definition": "The same equation's energy, to the lowest product of a separate search over sites and conformers, which a learned potential proposed and DFT relaxed. No path to that product was calculated. This case's series take this value. Its route or site, before it relaxed: at an NH bonded to two Si, with the proton of a neighbour, an NH₂ bonded to one Si. In it N97 is bonded to Si70, Si86 and Al160; H130 is bonded to N152; N152 is bonded to H130, H158, Si92 and Al160; Al160 is bonded to N97, N144, N152, Cl165 and Cl166.", "eV": {"r²SCAN+rVV10": -2.51, "HSE06-D3(BJ)": -2.61, "rev-vdW-DF2": -2.32, "RPBE": -1.36}, "agreement": "The slab's 3 methods with dispersion agree on the sign, and span 0.29 eV, or 12% of r²SCAN+rVV10's value. RPBE, without dispersion, has the same sign as r²SCAN+rVV10."}, {"quantity": "reaction energy before anything leaves", "definition": "The energy of the path's end less that of the reactants apart.", "eV": {"r²SCAN+rVV10": -1.52, "CCSD(T) on a cluster": -1.64, "HSE06-D3(BJ)": -1.58, "rev-vdW-DF2": -1.4, "RPBE": -0.66, "ωB97M-V on a cluster": -1.6}, "agreement": "The slab's 3 methods with dispersion agree on the sign, and span 0.18 eV, or 12% of r²SCAN+rVV10's value. RPBE, without dispersion, has the same sign as r²SCAN+rVV10.", "zero_point_term_to_add_eV": {"r²SCAN+rVV10": 0.01}}, {"quantity": "desorption energy of what leaves", "definition": "The energy of the products apart less that of the path's end. It includes the surface's relaxation afterwards, and no barrier to it was searched for.", "eV": {"r²SCAN+rVV10": 0.19, "CCSD(T) on a cluster": 0.16, "HSE06-D3(BJ)": 0.19, "rev-vdW-DF2": 0.14, "RPBE": -0.2, "ωB97M-V on a cluster": 0.18}, "agreement": "The slab's 3 methods with dispersion agree on the sign, and span 0.05 eV, or 26% of r²SCAN+rVV10's value. RPBE, without dispersion, has the opposite sign to r²SCAN+rVV10.", "zero_point_term_to_add_eV": {"r²SCAN+rVV10": -0.02}}], "rate_constants": {"about": "log₁₀ of rates in s⁻¹ over one saddle at one site, by harmonic transition-state theory. Each takes its method's energies, and r²SCAN+rVV10's quantum vibrations of the atoms that the zero-point terms cover, with those under 50 cm⁻¹ raised to that. The spread is that of the methods with dispersion. It isn't the whole error, since tunnelling, other paths, anharmonic motion and the other atoms' entropy are left out. None is given where a barrier is too low for the theory, or from a molecule that the method binds by under 3kT. They haven't been checked against measurements, and aren't rates of growth or etching.", "tables": [{"of": "From the adsorbed complex over the saddle. The molecule can desorb instead, so this doesn't rank gases by how readily they react.", "rates": [{"celsius": 100, "log10_per_second": {"r²SCAN+rVV10": -6.1, "CCSD(T) on a cluster": -9.4, "HSE06-D3(BJ)": -7.4, "rev-vdW-DF2": -5.5, "RPBE": -5.3, "ωB97M-V on a cluster": -9.3}, "spread_in_decades": 3.9}, {"celsius": 200, "log10_per_second": {"r²SCAN+rVV10": -1.9, "CCSD(T) on a cluster": -4.6, "HSE06-D3(BJ)": -3.0, "rev-vdW-DF2": -1.5, "RPBE": -1.3, "ωB97M-V on a cluster": -4.5}, "spread_in_decades": 3.1}, {"celsius": 300, "log10_per_second": {"r²SCAN+rVV10": 0.8, "CCSD(T) on a cluster": -1.4, "HSE06-D3(BJ)": -0.1, "rev-vdW-DF2": 1.1, "RPBE": 1.3, "ωB97M-V on a cluster": -1.3}, "spread_in_decades": 2.5}, {"celsius": 400, "log10_per_second": {"r²SCAN+rVV10": 2.7, "CCSD(T) on a cluster": 0.8, "HSE06-D3(BJ)": 2.0, "rev-vdW-DF2": 3.0, "RPBE": 3.1, "ωB97M-V on a cluster": 0.9}, "spread_in_decades": 2.2}]}, {"of": "Backwards from the path's end over the saddle. The molecule can desorb instead, so this doesn't rank gases by how readily they react.", "rates": [{"celsius": 100, "log10_per_second": {"r²SCAN+rVV10": -1.4, "CCSD(T) on a cluster": -5.0, "HSE06-D3(BJ)": -2.0, "rev-vdW-DF2": -1.8, "RPBE": null, "ωB97M-V on a cluster": -4.7}, "spread_in_decades": 3.6}, {"celsius": 200, "log10_per_second": {"r²SCAN+rVV10": 1.1, "CCSD(T) on a cluster": -1.7, "HSE06-D3(BJ)": 0.6, "rev-vdW-DF2": null, "RPBE": null, "ωB97M-V on a cluster": -1.5}}, {"celsius": 300, "log10_per_second": {"r²SCAN+rVV10": 2.7, "CCSD(T) on a cluster": null, "HSE06-D3(BJ)": 2.3, "rev-vdW-DF2": null, "RPBE": null, "ωB97M-V on a cluster": 0.6}}]}]}, "notes": ["HSE06-D3(BJ)'s exact exchange is on VASP's coarser grid (PRECFOCK = Fast). "], "states": {"about": "All of these are r²SCAN+rVV10's, unless a key names another method. An atom's number is its place in the cell, and a bonded neighbour is any atom within about 1.3 times the sum of the covalent radii, which at a saddle can be a mere contact. Energies count from the surface before the step, with any arriving gas far away. An imaginary wavenumber is from DFT's curvature along a direction that the optimiser's model gave, so its size is roughly a lower limit. Stiff vibrations are the harmonic ones above 1300 cm⁻¹, of the atoms around the reacting bonds alone. A slab's gap and edges are those of the whole thin slab at its k-points, surface states and underside included, so they aren't the material's own. Where a molecule has no bound empty level, its LUMO is a state of its box. The dipole is the whole cell's, and is positive where its positive end is on top. Bader's charges are from VASP's smooth valence density, in basins that critic2 found, and in tests lay up to 0.23 e from those of our DFT code (about 6% of Si's, and 10% of H's). ", "in_order": [{"state": "the surface before the step", "is": "a minimum", "lengths_Å": {"N134–H137": 1.01}, "stiff_vibrations_per_cm": [1526, 3502, 3603], "bonded_neighbours_Å": {"N134": "H140 1.01, H137 1.01, Si86 1.73", "H137": "N134 1.01"}, "bader_charges_e": {"N134": -1.67, "H137": 0.43}, "gap_eV": {"r²SCAN+rVV10": 3.7, "HSE06-D3(BJ)": 4.14}, "band_edges_from_the_vacuum_eV": {"r²SCAN+rVV10": {"highest_filled": -4.24, "lowest_empty": -0.54}, "HSE06-D3(BJ)": {"highest_filled": -4.86, "lowest_empty": -0.72}}, "dipole_e_Å": 0.75}, {"state": "the arriving gas", "is": "a molecule of AlCH₃Cl₂", "lengths_Å": {"Al160–C161": 1.92}, "stiff_vibrations_per_cm": [1434, 1436, 3020, 3097, 3122], "bonded_neighbours_Å": {"Al160": "C161 1.92, Cl166 2.09, Cl165 2.09", "C161": "H164 1.09, H163 1.09, H162 1.10, Al160 1.92"}, "bader_charges_e": {"Al160": 2.3, "C161": -0.63}, "homo_lumo_gap_eV": {"r²SCAN+rVV10": 6.49, "HSE06-D3(BJ)": 7.18}}, {"state": "the adsorbed complex", "is": "a minimum off the path, the lowest that was found with the gas whole, which may lie at another site", "energy_eV": -2.1, "lengths_Å": {"Al160–C161": 1.95, "Al160–N134": 1.94, "Al160–H140": 2.38}, "stiff_vibrations_per_cm": [1434, 1442, 1577, 2996, 3071, 3080, 3093, 3366], "bonded_neighbours_Å": {"N134": "H140 1.03, H137 1.04, Si86 1.79, Al160 1.94", "H140": "N134 1.03", "Al160": "N134 1.94, C161 1.95, Cl166 2.15, Cl165 2.16", "C161": "H164 1.09, H163 1.10, H162 1.10, Al160 1.95"}, "bader_charges_e": {"N134": -1.79, "H140": 0.46, "Al160": 2.36, "C161": -0.61, "sum over the atoms from the gas": -0.04}, "gap_eV": {"r²SCAN+rVV10": 4.21, "HSE06-D3(BJ)": 4.78}, "dipole_e_Å": -0.25}, {"state": "the path's start", "is": "a minimum", "energy_eV": -2.07, "lengths_Å": {"H137–C161": 2.86, "Al160–N134": 1.95, "N134–H137": 1.03, "Al160–C161": 1.95}}, {"state": "the saddle", "is": "a saddle", "energy_eV": -0.53, "lengths_Å": {"H137–C161": 1.42, "Al160–N134": 1.84, "N134–H137": 1.39, "Al160–C161": 2.12}, "angles_deg": {"N134–H137–C161": 154, "Al160–C161–H137": 55, "H137–N134–Al160": 64, "C161–Al160–N134": 87}, "imaginary_wavenumber_per_cm": 1393, "stiff_vibrations_per_cm": [1345, 1429, 1512, 1841, 2985, 3062, 3123, 3186], "bonded_neighbours_Å": {"N134": "H140 1.03, Si86 1.75, Al160 1.84", "H137": "Al160 1.74", "Al160": "H137 1.74, N134 1.84, Cl165 2.11, Cl166 2.12, C161 2.12", "C161": "H163 1.09, H164 1.10, H162 1.10, Al160 2.12"}, "bader_charges_e": {"N134": -1.89, "H137": 0.32, "Al160": 2.39, "C161": -0.59}, "gap_eV": {"r²SCAN+rVV10": 3.96, "HSE06-D3(BJ)": 4.5}, "dipole_e_Å": 0.13}, {"state": "the path's end", "is": "a minimum", "energy_eV": -1.52, "lengths_Å": {"H137–C161": 1.09, "Al160–N134": 1.75, "N134–H137": 2.84, "Al160–C161": 3.1}, "bonded_neighbours_Å": {"N134": "H140 1.03, Si86 1.73, Al160 1.75", "H137": "C161 1.09", "Al160": "N134 1.75, Cl165 2.09, Cl166 2.10", "C161": "H163 1.09, H164 1.09, H162 1.09, H137 1.09"}, "bader_charges_e": {"N134": -2.03, "H137": 0.01, "Al160": 2.36, "C161": -0.04}, "gap_eV": {"r²SCAN+rVV10": 3.6, "HSE06-D3(BJ)": 4.23}, "dipole_e_Å": 0.3}, {"state": "the surface after the step", "is": "a minimum", "lengths_Å": {"Al160–N134": 1.74}, "stiff_vibrations_per_cm": [3214], "bonded_neighbours_Å": {"N134": "H140 1.03, Si86 1.73, Al160 1.74", "Al160": "N134 1.74, Cl165 2.09, Cl166 2.09"}, "bader_charges_e": {"N134": -2.04, "Al160": 2.35}, "gap_eV": {"r²SCAN+rVV10": 3.37, "HSE06-D3(BJ)": 4.05}, "band_edges_from_the_vacuum_eV": {"r²SCAN+rVV10": {"highest_filled": -4.81, "lowest_empty": -1.45}, "HSE06-D3(BJ)": {"highest_filled": -5.41, "lowest_empty": -1.36}}, "dipole_e_Å": 0.28}, {"state": "the leaving gas", "is": "a molecule of CH₄", "lengths_Å": {"H137–C161": 1.09}, "bonded_neighbours_Å": {"H137": "C161 1.09", "C161": "H162 1.09, H137 1.09, H164 1.09, H163 1.09"}, "bader_charges_e": {"H137": 0.01, "C161": 0.14}, "homo_lumo_gap_eV": {"r²SCAN+rVV10": 9.69, "HSE06-D3(BJ)": 10.15}}]}, "structures": {"about": "Positions in Å of the reacting groups and the atoms that hold them, with the vacuum along +z. The slab is periodic in its plane, so two bonded atoms may be printed a cell apart. The minima and saddles are r²SCAN+rVV10's.", "the path's start": "Si86 1.54 9.85 12.97; N134 2.13 8.90 14.37; H137 3.14 8.90 14.21; H140 1.86 7.92 14.15; Al160 2.02 9.05 16.31; C161 3.61 8.10 16.91; H162 3.65 7.99 18.00; H163 4.52 8.64 16.61; H164 3.68 7.10 16.48; Cl165 0.13 8.13 16.77; Cl166 2.03 11.14 16.85", "the saddle": "Si86 1.53 9.82 13.01; N134 1.92 8.88 14.42; H137 3.08 8.65 15.14; H140 1.68 7.91 14.18; Al160 1.82 9.13 16.25; C161 3.84 8.47 16.33; H162 3.59 8.09 17.34; H163 4.53 9.30 16.44; H164 4.36 7.63 15.85; Cl165 0.51 7.81 17.25; Cl166 1.88 11.11 17.02", "the path's end": "Si86 1.53 9.82 13.02; N134 1.94 8.90 14.42; H137 4.19 7.80 15.77; H140 1.78 7.91 14.18; Al160 1.82 9.20 16.14; C161 4.62 8.01 16.76; H162 3.90 7.80 17.55; H163 4.95 9.05 16.81; H164 5.48 7.35 16.88; Cl165 0.95 7.76 17.38; Cl166 2.31 11.02 17.05"}, "run_times": ["search for the step's paths with the learned potential PET-MAD and D3(BJ) (166 atoms): 7,179 s on 16 vCPUs (AMD EPYC).", "first guesses at the step's saddles with the learned potential PET-MAD and D3(BJ) (166 atoms): 694 s on 16 vCPUs (AMD EPYC).", "searches for saddles and their ends with a learned potential, and not DFT, 3 runs (166 atoms): 35 to 232 s each on one shared H100.", "relaxations with a learned potential, and not DFT, 2 runs (161 to 166 atoms): 20 to 36 s each on one shared H100.", "checks of the proposed structures with the learned potential PET-MAD and D3(BJ), 2 runs (166 atoms): 53 to 436 s each on 8 vCPUs (AMD EPYC).", "search for the lowest product with the learned potential PET-MAD and D3(BJ) (166 atoms): 675 s on 16 vCPUs (AMD EPYC).", "single points of a molecule or a capped cluster in HSE06-D3(BJ), ωB97M-V, r²SCAN+rVV10, in a triple-zeta basis, in PySCF, 7 runs (5 to 14 atoms): 11 to 80 s each on 8 vCPUs (AMD EPYC, Intel Xeon).", "CCSD(T) of a molecule or a capped cluster in a triple-zeta basis, with MP2 in a quadruple-zeta one, in PySCF, 7 runs (5 to 14 atoms): 8 to 136 s each on 8 vCPUs (AMD EPYC, Intel Xeon)."]}